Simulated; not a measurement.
{"formula": "Y6SnAs2S3", "space_group": "C2/m", "property": "plasma frequency and Fermi velocity", "method": {"name": "r²SCAN", "program": "The DFT code and BoltzTraP2 26.3.1", "known_error": "In our tests on 28 metals, its plasma frequencies missed the measured ones by 13% in the median and were mostly too high, most of all in the magnets Fe and FeSn, at 1.7 and 2.6 times the measured."}, "notes": ["BoltzTraP2 interpolated the bands from 1453 irreducible k-points. The sums over the Fermi surface are at 300 K, without spin–orbit coupling. The plasma frequency is Drude's, unscreened. All electrons are taken to have one mean free path λ, which isn't calculated. Correlations that make electrons heavier are left out."], "values": {"plasma_frequency_eV": 3.81, "rms_fermi_velocity_1e5_m_per_s": 6.56, "resistivity_times_mean_free_path_1e-16_ohm_m2": 23.6, "lowest_plasma_frequency_eV": 3.74, "highest_plasma_frequency_eV": 3.93, "resistivity_times_mean_free_path_along_best_axis_1e-16_ohm_m2": 22.6, "resistivity_times_mean_free_path_along_worst_axis_1e-16_ohm_m2": 25.1}, "structure": {"cell": {"a": 17.739, "b": 4.071, "c": 8.148, "beta": 102.83}, "sites": [["Y", "4i", 0.168, 0, 0.5826], ["Y", "4i", 0.1706, 0, 0.0873], ["Y", "4i", 0.5002, 0, 0.2625], ["Sn", "2a", 0, 0, 0], ["As", "4i", 0.3325, 0, 0.6648], ["S", "2c", 0, 0, 0.5], ["S", "4i", 0.3327, 0, 0.1682]], "relaxed_in": "r²SCAN", "starting_structure": "a calculated one from the Alexandria database"}, "ground_state": {"method": "r²SCAN", "program": "dft", "energy_above_hull_meV_per_atom": 44, "magnetic_order": "none"}, "notes_on_the_results": {"notes": ["The plasma frequency is 3.93 eV at 19° from the normal to the bc plane, 3.77 at 19° from c and 3.74 along b, with a root mean square of 3.81. On their own k-mesh, these sums have 0.31 states per eV and atom at the Fermi level.", "The resistivity times λ is 22.6 × 10⁻¹⁶ Ω m² along b, 23.2 at 28° from [101] and 25.1 at 14° from [10−1], with a harmonic mean of 23.6."]}, "run_times": {"this_property": ["r²SCAN single point with band energies, 7 runs (12 atoms, 160 k-points): from 14 s (bands at 82 k-points) to 82 s (bands at 1,453 k-points) on 16 vCPUs (AMD EPYC), summing to 3.4 min.", "BoltzTraP2, band interpolation and Boltzmann transport, 4 runs (12 atoms, 4 bands): from 5 s (82 irreducible k-points) to 13 s (1,453 irreducible k-points) on 4 vCPUs (AMD EPYC), summing to 28 s.", "Together these used 55 vCPU-minutes."]}}